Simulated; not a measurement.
{"series": "Core levels after a step on α-cristobalite SiO₂(101) with 4.9 single silanols per nm²: first a precursor of V binds at O–H and loses Cl as HCl; and in this step H₂O replaces the grafted group's Cl with OH, releasing HCl", "what_changes": "the rest of the precursor", "about": "These values are gathered from the members' own records, and the series may have further members that aren't given here. A pair of members is compared in the methods that have both. The methods disagree on it if two put it in opposite orders, each by more than any stated margin, and it's otherwise too close to tell if one is within that margin. Signs are counted likewise. A percentage is null where the mean size is within the margin. Agreement between methods doesn't show that they're right.", "quantities": [{"quantity": "V 2p3/2 binding energy from the clean face's vacuum level, in eV", "methods_and_checks": ["Plane-wave PAW DFT in VASP 6.6.1, as the difference of total energies with and without a core hole, corrected on a surface for the hole's periodic images. Each functional takes the same structure, which r²SCAN+rVV10 in our DFT code relaxed, mostly from a learned potential's proposal. Each element's binding energies are tied to one measured line, so the functionals' agreement on their size shows little, and it's their changes between members that test them. The runs have a frozen core, and on our test molecules r²SCAN's 2p shifts of Al, Si, P and S were on average 6 to 7% larger than all-electron PySCF's, by up to 0.6 eV, and some metals' were off by as large a share or more. A small shift whose initial- and final-state parts nearly cancel can be off by a larger one. A member with unlike atoms of an element gives the sort that its note names. Unless the quantity names an element, that atom can be of another element from one member to the next, as the one that binds comes first. Outside metals each face has its own zero, its vacuum level, so a change of binding energy between faces includes that of their potentials, and spectra wouldn't show it as it stands. Members can differ in their site and coverage, and their own records have the known errors."], "members": [{"member": "VCl₄", "note": "2p3/2 of V in Cl2HOV, bonded to O and 2 Cl, and to O of the surface; its own record has a doubt; its sort is unchecked against measurements. Its energy was slow to settle, probably as electrons drifted into a level that the hole pulls down, so every functional's value may include some or all of that transfer. Its values, but for PBEsol's, are from a second start, which stops sooner, with less transfer of electrons, and where a transfer is real the first may be the better.", "r²SCAN": 522.51, "HSE06": 522.53, "PBEsol": 522.0}, {"member": "VOCl₃", "note": "2p3/2 of V in ClHO2V, bonded to 2 O and Cl, and to O of the surface; its own record has a doubt; its sort is unchecked against measurements. Its energy was slow to settle, probably as electrons drifted into a level that the hole pulls down, so every functional's value may include some or all of that transfer. Its values, but for PBEsol's, are from a second start, which stops sooner, with less transfer of electrons, and where a transfer is real the first may be the better.", "r²SCAN": 523.49, "HSE06": 523.66, "PBEsol": 522.93}], "agreement": {"margin": 0.1, "all methods": {"on_each_member's_sign": {"agree": 2, "disagree": 0}, "on_each_pair's_order": {"agree": 1, "disagree": 0}}, "HSE06 against r²SCAN": {"on_each_member's_sign": {"agree": 2, "disagree": 0}, "on_each_pair's_order": {"agree": 1, "disagree": 0}, "mean_difference": 0.095, "mean_absolute_difference_as_percent_of_the_mean_size": 0.0, "mean_absolute_difference_in_changes_between_members_as_percent_of_their_mean_size": 15.3}, "PBEsol against r²SCAN": {"on_each_member's_sign": {"agree": 2, "disagree": 0}, "on_each_pair's_order": {"agree": 1, "disagree": 0}, "mean_difference": -0.535, "mean_absolute_difference_as_percent_of_the_mean_size": 0.1, "mean_absolute_difference_in_changes_between_members_as_percent_of_their_mean_size": 5.1}}}, {"quantity": "Cl 2p3/2 binding energy from the clean face's vacuum level, in eV", "methods_and_checks": ["Plane-wave PAW DFT in VASP 6.6.1, as the difference of total energies with and without a core hole, corrected on a surface for the hole's periodic images. Each functional takes the same structure, which r²SCAN+rVV10 in our DFT code relaxed, mostly from a learned potential's proposal. Each element's binding energies are tied to one measured line, so the functionals' agreement on their size shows little, and it's their changes between members that test them. The runs have a frozen core, and on our test molecules r²SCAN's 2p shifts of Al, Si, P and S were on average 6 to 7% larger than all-electron PySCF's, by up to 0.6 eV, and some metals' were off by as large a share or more. A small shift whose initial- and final-state parts nearly cancel can be off by a larger one. A member with unlike atoms of an element gives the sort that its note names. Unless the quantity names an element, that atom can be of another element from one member to the next, as the one that binds comes first. Outside metals each face has its own zero, its vacuum level, so a change of binding energy between faces includes that of their potentials, and spectra wouldn't show it as it stands. Members can differ in their site and coverage, and their own records have the known errors."], "members": [{"member": "VCl₄", "note": "2p3/2 of Cl in Cl2HOV, bonded to V; its sort is unchecked against measurements", "r²SCAN": 204.62, "HSE06": 204.69, "PBEsol": 204.63}, {"member": "VOCl₃", "note": "2p3/2 of Cl in ClHO2V, bonded to V; its sort is unchecked against measurements", "r²SCAN": 205.1, "HSE06": 205.18, "PBEsol": 205.08}], "agreement": {"margin": 0.1, "all methods": {"on_each_member's_sign": {"agree": 2, "disagree": 0}, "on_each_pair's_order": {"agree": 1, "disagree": 0}}, "HSE06 against r²SCAN": {"on_each_member's_sign": {"agree": 2, "disagree": 0}, "on_each_pair's_order": {"agree": 1, "disagree": 0}, "mean_difference": 0.075, "mean_absolute_difference_as_percent_of_the_mean_size": 0.0, "mean_absolute_difference_in_changes_between_members_as_percent_of_their_mean_size": 2.1}, "PBEsol against r²SCAN": {"on_each_member's_sign": {"agree": 2, "disagree": 0}, "on_each_pair's_order": {"agree": 1, "disagree": 0}, "mean_difference": -0.005, "mean_absolute_difference_as_percent_of_the_mean_size": 0.0, "mean_absolute_difference_in_changes_between_members_as_percent_of_their_mean_size": 6.2}}}, {"quantity": "O 1s binding energy from the clean face's vacuum level, in eV", "methods_and_checks": ["Plane-wave PAW DFT in VASP 6.6.1, as the difference of total energies with and without a core hole, corrected on a surface for the hole's periodic images. Each functional takes the same structure, which r²SCAN+rVV10 in our DFT code relaxed, mostly from a learned potential's proposal. Each element's binding energies are tied to one measured line, so the functionals' agreement on their size shows little, and it's their changes between members that test them. The runs have a frozen core, and on our test molecules r²SCAN's 2p shifts of Al, Si, P and S were on average 6 to 7% larger than all-electron PySCF's, by up to 0.6 eV, and some metals' were off by as large a share or more. A small shift whose initial- and final-state parts nearly cancel can be off by a larger one. A member with unlike atoms of an element gives the sort that its note names. Unless the quantity names an element, that atom can be of another element from one member to the next, as the one that binds comes first. Outside metals each face has its own zero, its vacuum level, so a change of binding energy between faces includes that of their potentials, and spectra wouldn't show it as it stands. Members can differ in their site and coverage, and their own records have the known errors."], "members": [{"member": "VCl₄", "note": "1s of O in Cl2HOV, bonded to H and V; its sort is unchecked against measurements", "r²SCAN": 537.48, "HSE06": 537.51, "PBEsol": 537.47}, {"member": "VOCl₃", "note": "1s of O in ClHO2V, bonded to H and V; its sort is unchecked against measurements", "r²SCAN": 537.8, "HSE06": 537.83, "PBEsol": 537.77}], "agreement": {"margin": 0.1, "all methods": {"on_each_member's_sign": {"agree": 2, "disagree": 0}, "on_each_pair's_order": {"agree": 1, "disagree": 0}}, "HSE06 against r²SCAN": {"on_each_member's_sign": {"agree": 2, "disagree": 0}, "on_each_pair's_order": {"agree": 1, "disagree": 0}, "mean_difference": 0.03, "mean_absolute_difference_as_percent_of_the_mean_size": 0.0, "mean_absolute_difference_in_changes_between_members_as_percent_of_their_mean_size": 0.0}, "PBEsol against r²SCAN": {"on_each_member's_sign": {"agree": 2, "disagree": 0}, "on_each_pair's_order": {"agree": 1, "disagree": 0}, "mean_difference": -0.02, "mean_absolute_difference_as_percent_of_the_mean_size": 0.0, "mean_absolute_difference_in_changes_between_members_as_percent_of_their_mean_size": 6.2}}}, {"quantity": "shift from the substrate's own line, of a surface atom that the species has changed, in eV", "methods_and_checks": ["Plane-wave PAW DFT in VASP 6.6.1, as the difference of total energies with and without a core hole, corrected on a surface for the hole's periodic images. Each functional takes the same structure, which r²SCAN+rVV10 in our DFT code relaxed, mostly from a learned potential's proposal. Each element's binding energies are tied to one measured line, so the functionals' agreement on their size shows little, and it's their changes between members that test them. The runs have a frozen core, and on our test molecules r²SCAN's 2p shifts of Al, Si, P and S were on average 6 to 7% larger than all-electron PySCF's, by up to 0.6 eV, and some metals' were off by as large a share or more. A small shift whose initial- and final-state parts nearly cancel can be off by a larger one. A member with unlike atoms of an element gives the sort that its note names. Unless the quantity names an element, that atom can be of another element from one member to the next, as the one that binds comes first. Outside metals each face has its own zero, its vacuum level, so a change of binding energy between faces includes that of their potentials, and spectra wouldn't show it as it stands. Members can differ in their site and coverage, and their own records have the known errors."], "members": [{"member": "VCl₄", "note": "1s of surface O bonded to Si, and to V of the species; its sort is unchecked against measurements", "r²SCAN": -0.61, "HSE06": -0.56, "PBEsol": -0.56}, {"member": "VOCl₃", "note": "1s of surface O bonded to Si, and to V of the species; its sort is unchecked against measurements", "r²SCAN": -0.39, "HSE06": -0.37, "PBEsol": -0.35}], "agreement": {"margin": 0.1, "all methods": {"on_each_member's_sign": {"agree": 2, "disagree": 0}, "on_each_pair's_order": {"agree": 1, "disagree": 0}}, "HSE06 against r²SCAN": {"on_each_member's_sign": {"agree": 2, "disagree": 0}, "on_each_pair's_order": {"agree": 1, "disagree": 0}, "mean_difference": 0.035, "mean_absolute_difference_as_percent_of_the_mean_size": 7.0, "mean_absolute_difference_in_changes_between_members_as_percent_of_their_mean_size": 13.6}, "PBEsol against r²SCAN": {"on_each_member's_sign": {"agree": 2, "disagree": 0}, "on_each_pair's_order": {"agree": 1, "disagree": 0}, "mean_difference": 0.045, "mean_absolute_difference_as_percent_of_the_mean_size": 9.0, "mean_absolute_difference_in_changes_between_members_as_percent_of_their_mean_size": 4.5}}}]}